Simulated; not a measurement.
{"formula": "Na2Cr2SnSe6", "space_group": "C2/m", "property": "effective masses", "method": {"name": "r²SCAN without spin–orbit coupling or phonons, as the bare bands' conductivity masses, averaged over each edge's carriers at 300 K", "program": "The DFT code and BoltzTraP2 26.3.1", "known_error": "We have no test on magnets, whose masses depend strongly on the functional."}, "notes": ["A carrier's mass is the harmonic mean over directions.", "The distance to the next band is the least at one k-point, among the states within 0.1 eV of the edge.", "Spin–orbit coupling on its heavy atoms can change the masses markedly.", "The moments are held in their order, which a real crystal may have lost at 300 K. Another order, even of nearly the same energy, can halve or double a heavy mass.", "The remaining notes are on the crystal's structure and ground state.", "With spin–orbit coupling a gap in r²SCAN is usually too narrow, so it needn't be nearer the real one than the gap without.", "r²SCAN can choose the wrong magnetic order, or give one to a crystal that really has none."], "caution": "The crystal's structure or ground state is in some doubt; see the notes after the results.", "values": {"electron_mass_mₑ": 1.3, "electron_masses_by_direction_mₑ": {"at 4° from a": 0.88, "along b": 1.1, "at 4° from the normal to the ab plane": 4.7}, "electron_density_of_states_mass_mₑ": 2.3, "effective_density_of_conduction_states_at_300_K_per_cm3": 8.7e+19, "distance_to_the_next_conduction_band_of_its_spin_eV": 0.0, "hole_mass_mₑ": 1.0, "hole_masses_by_direction_mₑ": {"along b": 0.63, "along a": 0.76, "normal to the ab plane": 17}, "hole_density_of_states_mass_mₑ": 2.1, "effective_density_of_valence_states_at_300_K_per_cm3": 7.7e+19, "distance_to_the_next_valence_band_of_its_spin_eV": 0.0}, "structure": {"cell": {"a": 6.502, "b": 11.361, "c": 7.313, "beta": 106.62}, "sites": [["Na", "4g", 0, 0.1621, 0], ["Cr", "4h", 0, 0.3321, 0.5], ["Sn", "2c", 0, 0, 0.5], ["Se", "4i", 0.2802, 0, 0.2935], ["Se", "8j", 0.2403, 0.1754, 0.7047]], "relaxed_in": "r²SCAN", "starting_structure": "a calculated one from the Alexandria database"}, "ground_state": {"method": "r²SCAN", "program": "dft", "energy_above_hull_meV_per_atom": 0, "magnetic_order": "antiferromagnetic"}, "notes_on_the_results": {"notes": ["The magnetic cell is twice as large as the crystal's primitive cell. That folds the bands, so the next band can be the same one, brought from another wavevector.", "The remaining notes are on the crystal's structure and ground state.", "The ground state's band edges weren't searched for again with spin–orbit coupling, so its gap with that may be too wide.", "Without a U, the gap in r²SCAN of a compound with moments on an open d shell can be several times too narrow."]}, "run_times": {"this_property": ["r²SCAN single point with band energies, 7 runs (22 atoms, 80 k-points, spin-polarised): from 15 s (bands at 2 k-points) to 2.0 min (bands at 320 k-points) on 16 vCPUs (AMD EPYC), summing to 8.8 min.", "BoltzTraP2, band interpolation and Boltzmann transport (22 atoms, 14 bands, 765 irreducible k-points): 17 s on 4 vCPUs (AMD EPYC).", "Together these used 2.4 vCPU-hours."]}}